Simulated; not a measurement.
{"material": "amorphous SiO₂/largely crystalline HfO₂ with an oxide layer of 75% Al and 25% Lu", "family": "dipole layers between amorphous silica and largely crystalline hafnia", "design": {"dopant": "Al", "codopant": "Lu", "share": 25}, "added_cations_1e14_per_cm2": {"Al": 5.44, "Lu": 1.81}, "method": "Learned potentials made this structure. NEP89 quenched the two films, and PET-MAD relaxed them, and then, with every mass set to 25 u, melted the middle of the stack at 5000 K, held it at 3200 K for 4.5 ps, cooled it to 1400 K in 9 ps and then to 100 K, and relaxed it. r²SCAN at 500 eV (PAW, Γ point, dipole correction) then relaxed it for up to 12 steps, towards 0.12 eV/Å. Atoms tagged 0 stayed where the potentials put them, and those tagged 2 moved as one body. The undoped stacks' and crystalline oxides' values were calculated beforehand in the DFT code, with the same PAW files. A threshold shift is the vacuum step of a blank, which is the same stack with a layer of HfO₂, less this stack's.", "check_against_measurements": "This method missed its check: for six elements, differences between mean shifts were 0.32 V off, where 0.25 was allowed and predicting no change gives 0.44. That supports a large change's direction, and not its size. The other quantities are unchecked. Measured with Al alone, in other stacks: +40 mV for each 10¹⁴/cm² (Suarez-Segovia et al., IEEE Electron Device Letters), and +0.12 V for 0.56 nm of its oxide (Zheng et al., IEEE Transactions on Electron Devices, 2022). No measured shift was compared for Lu.", "limits": "There is no silicon channel, gate metal or fixed charge, and the layer was put at the interface by hand. The potentials have no explicit long-range electrostatics. PET-MAD's energies favour large dipoles more than r²SCAN's do, so it probably exaggerates differences between layers. The slab's free faces can set its gap. The melt's height is fixed by an assumed volume for each oxide, which the added thickness mostly repeats.", "note": "This is one small glass. Its step scatters from glass to glass by 0.6 to 1.2 V, depending on the layer, so only the mean of many is a prediction. A state's shares are as the DFT code divides it among the atoms, and another division would give other shares.", "zero_of_the_shifts": "The blank only adds HfO₂ to HfO₂, which should shift nothing, yet its vacuum step lies 0.26 ± 0.05 V from that of the stack with no layer, for an unknown cause. So the zero of these shifts is unsure by about that much, and those from the blank were mostly more negative than the measured ones. This layer's mean shift is negative from the blank and positive from the stack with no layer, so the calculation doesn't show which way it moves a threshold.", "threshold_shift_of_all_cells_V": {"mean": -0.041, "standard_error": 0.077, "cells": 127, "mean_from_the_stack_with_no_layer": 0.223}, "r2SCAN": {"vacuum_step_hafnia_less_silica_eV": -1.866, "slab_gap_eV": 3.959, "highest_filled_state_shares": {"Si": 0.02, "O": 0.93, "Hf": 0.0, "Lu": 0.04, "Al": 0.0}, "lowest_empty_state_shares": {"Si": 0.0, "O": 0.42, "Hf": 0.58, "Lu": 0.0, "Al": 0.0}, "threshold_shift_V": 0.071, "largest_force_left_eV_per_angstrom": 0.068, "dopants": {"Al": {"effective_coordination_number": 4.09, "oxygen_bond_angstrom": 1.78, "share_of_its_oxygens_on_Si": 0.33, "share_of_its_oxygens_on_Hf": 0.67}, "Lu": {"effective_coordination_number": 4.58, "oxygen_bond_angstrom": 2.177, "share_of_its_oxygens_on_Si": 0.45, "share_of_its_oxygens_on_Hf": 0.55}}, "Si_O_Si_bridges": 43, "oxygens_on_one_Si": 10, "O_O_bonds": 0}, "structure_from_the_learned_potentials": {"cell_angstrom": [10.5, 10.5, 29.0], "elements": "Si O O Si O O Si O O O O O O O O O O O Si Si O Si O O O O Si Si O O Si O O Si Si O Si O Si Si O O O O Si Si O O O O O O O Si Si O O O Si Si Si O O Si O O O Si O O O Si O O O O Hf O O O O Hf O O O O Hf O O O O O O Hf O Hf O O Hf O O O O Hf Hf Hf Hf Hf O Hf Hf Hf Hf O Hf Hf Hf O Hf O O O O Hf O Hf O O O O O O O O O O Hf O O Hf O Hf O O Lu O O Lu O Al Al Al O Al Al O O O Al O O O O O", "tags": "00100110100011011001000010011011101100100111100001101101110010010111010111121121111211222212122221221222112121112122112211122111221212221122211211111111111111111111", "positions_angstrom": [[9.808, 4.388, 6.284], [6.827, 3.411, 8.077], [9.672, 6.842, 12.407], [0.954, 9.727, 6.731], [6.502, 7.398, 5.735], [5.106, 5.988, 9.609], [2.879, 4.473, 9.445], [2.878, 5.903, 8.639], [8.61, 7.486, 10.078], [0.759, 0.532, 5.745], [5.803, 4.938, 6.287], [9.678, 7.114, 7.739], [1.907, 5.222, 13.52], [4.917, 10.379, 11.059], [9.866, 4.404, 7.898], [3.272, 8.311, 9.711], [6.062, 9.34, 15.953], [4.779, 7.23, 7.572], [6.358, 0.833, 6.719], [8.355, 0.695, 11.348], [8.28, 4.0, 5.889], [10.03, 7.358, 6.176], [0.396, 3.266, 5.791], [7.738, 0.859, 7.618], [6.669, 4.328, 10.472], [0.888, 8.255, 6.05], [6.811, 3.658, 6.481], [10.008, 7.049, 10.867], [2.39, 9.843, 11.511], [4.859, 0.7, 7.435], [10.43, 4.314, 9.401], [2.724, 7.199, 12.036], [7.333, 10.032, 11.863], [3.263, 0.778, 7.869], [5.731, 4.416, 9.166], [2.836, 4.721, 11.028], [3.914, 7.117, 8.915], [10.159, 9.804, 7.753], [5.789, 9.931, 12.34], [6.037, 6.415, 6.93], [4.265, 3.652, 8.896], [7.828, 4.362, 12.666], [5.485, 8.424, 12.911], [1.442, 3.709, 9.212], [2.993, 5.577, 12.394], [0.844, 1.93, 6.596], [7.196, 6.24, 8.089], [6.655, 10.052, 5.738], [10.175, 5.834, 5.609], [3.28, 1.624, 12.19], [0.088, 5.744, 10.125], [2.39, 1.992, 7.159], [0.666, 8.164, 10.624], [3.411, 0.521, 11.02], [7.415, 8.677, 6.132], [9.461, 0.956, 12.505], [9.314, 3.593, 10.386], [3.142, 0.948, 9.484], [9.21, 0.554, 8.265], [8.287, 7.394, 8.507], [9.239, 1.086, 14.136], [6.299, 2.237, 5.874], [8.869, 8.301, 5.488], [2.222, 8.329, 11.01], [10.222, 1.77, 7.795], [7.451, 2.043, 11.324], [5.212, 0.257, 13.665], [8.039, 4.047, 14.307], [7.6, 8.695, 7.774], [9.001, 0.41, 9.88], [2.43, 9.941, 7.399], [7.893, 3.582, 11.19], [10.128, 2.676, 19.058], [6.292, 0.124, 19.866], [3.454, 4.763, 16.074], [6.319, 8.981, 23.501], [4.673, 6.518, 19.33], [3.452, 8.34, 16.487], [2.82, 8.984, 23.503], [1.068, 8.676, 18.064], [8.686, 6.136, 17.586], [8.187, 1.794, 19.372], [7.96, 3.62, 18.104], [4.565, 6.578, 21.498], [6.294, 2.686, 19.753], [6.362, 5.341, 19.873], [4.564, 2.58, 23.075], [9.817, 6.542, 23.46], [1.067, 9.303, 21.69], [2.817, 3.729, 23.512], [0.988, 3.731, 16.799], [6.315, 1.287, 23.446], [2.963, 2.049, 15.206], [2.818, 10.418, 21.969], [1.059, 1.332, 21.49], [6.319, 10.418, 21.973], [4.563, 1.328, 21.489], [8.31, 8.806, 16.988], [9.818, 10.422, 21.976], [9.819, 8.986, 23.507], [0.794, 6.091, 17.768], [4.568, 9.301, 21.684], [8.068, 1.331, 21.493], [4.569, 7.834, 23.079], [1.037, 1.261, 19.357], [6.572, 9.743, 18.006], [1.065, 2.58, 23.08], [4.493, 8.803, 14.881], [6.312, 3.729, 23.502], [9.978, 7.752, 17.206], [8.078, 6.738, 19.42], [1.343, 7.024, 19.457], [8.07, 7.834, 23.08], [2.708, 2.542, 19.014], [6.315, 5.169, 21.979], [2.816, 5.17, 21.985], [9.87, 4.419, 18.043], [3.226, 7.973, 19.289], [1.068, 7.836, 23.085], [9.815, 1.29, 23.45], [7.871, 7.491, 14.396], [2.764, 0.111, 19.831], [6.363, 7.887, 19.026], [9.817, 5.172, 21.986], [8.07, 6.58, 21.498], [2.915, 9.492, 17.964], [9.811, 0.311, 19.857], [7.74, 0.789, 17.799], [8.068, 4.054, 21.692], [8.071, 9.303, 21.687], [2.873, 5.56, 19.797], [2.818, 6.541, 23.456], [4.882, 2.941, 17.734], [2.813, 1.287, 23.44], [1.066, 4.056, 21.698], [6.32, 6.538, 23.45], [2.943, 3.051, 17.009], [9.731, 5.262, 19.868], [4.563, 4.051, 21.687], [8.065, 2.583, 23.08], [9.815, 3.731, 23.512], [4.633, 1.561, 19.37], [1.772, 0.709, 17.282], [1.063, 6.583, 21.502], [6.221, 6.368, 13.216], [8.427, 2.495, 14.486], [4.513, 5.376, 12.832], [1.439, 5.436, 15.487], [9.736, 7.792, 19.395], [5.147, 5.357, 15.891], [1.699, 0.735, 15.488], [6.238, 3.993, 18.481], [8.35, 10.353, 14.589], [9.41, 6.7, 14.108], [7.692, 8.974, 15.316], [9.295, 5.009, 14.721], [4.666, 0.107, 17.894], [0.089, 7.246, 15.33], [3.655, 1.121, 13.806], [0.173, 1.058, 14.847], [5.445, 5.493, 17.647], [2.839, 10.168, 14.585], [6.608, 4.637, 14.929], [5.084, 6.859, 14.99]]}, "structure_after_r2SCAN": {"cell_angstrom": [10.5, 10.5, 29.0], "elements": "Si O O Si O O Si O O O O O O O O O O O Si Si O Si O O O O Si Si O O Si O O Si Si O Si O Si Si O O O O Si Si O O O O O O O Si Si O O O Si Si Si O O Si O O O Si O O O Si O O O O Hf O O O O Hf O O O O Hf O O O O O O Hf O Hf O O Hf O O O O Hf Hf Hf Hf Hf O Hf Hf Hf Hf O Hf Hf Hf O Hf O O O O Hf O Hf O O O O O O O O O O Hf O O Hf O Hf O O Lu O O Lu O Al Al Al O Al Al O O O Al O O O O O", "tags": "00100110100011011001000010011011101100100111100001101101110010010111010111121121111211222212122221221222112121112122112211122111221212221122211211111111111111111111", "positions_angstrom": [[9.808, 4.388, 6.284], [6.827, 3.411, 8.077], [9.9, 6.745, 12.32], [0.954, 9.727, 6.731], [6.502, 7.398, 5.735], [5.136, 5.963, 9.594], [2.899, 4.462, 9.421], [2.878, 5.903, 8.639], [8.672, 7.451, 10.077], [0.759, 0.532, 5.745], [5.803, 4.938, 6.287], [9.678, 7.114, 7.739], [2.232, 5.206, 13.485], [5.1, 10.256, 10.938], [9.866, 4.404, 7.898], [3.311, 8.354, 9.656], [6.494, 9.202, 15.789], [4.779, 7.23, 7.572], [6.358, 0.833, 6.719], [8.55, 0.673, 11.338], [8.28, 4.0, 5.889], [10.03, 7.358, 6.176], [0.396, 3.266, 5.791], [7.738, 0.859, 7.618], [6.721, 4.266, 10.471], [0.888, 8.255, 6.05], [6.811, 3.658, 6.481], [10.13, 7.042, 10.785], [2.548, 9.842, 11.529], [4.859, 0.7, 7.435], [10.492, 4.3, 9.36], [2.855, 7.186, 11.939], [7.588, 9.944, 11.777], [3.263, 0.778, 7.869], [5.742, 4.392, 9.176], [2.896, 4.676, 11.003], [3.914, 7.117, 8.915], [10.159, 9.804, 7.753], [6.037, 9.813, 12.177], [6.037, 6.415, 6.93], [4.265, 3.652, 8.896], [8.057, 4.309, 12.588], [5.765, 8.299, 12.725], [1.485, 3.676, 9.177], [3.218, 5.588, 12.289], [0.844, 1.93, 6.596], [7.196, 6.24, 8.089], [6.655, 10.052, 5.738], [10.175, 5.834, 5.609], [3.63, 1.58, 12.132], [0.188, 5.749, 10.021], [2.39, 1.992, 7.159], [0.758, 8.196, 10.575], [3.609, 0.463, 10.975], [7.415, 8.677, 6.132], [9.737, 0.919, 12.401], [9.394, 3.559, 10.329], [3.217, 0.928, 9.484], [9.21, 0.554, 8.265], [8.287, 7.394, 8.507], [9.622, 1.018, 14.042], [6.299, 2.237, 5.874], [8.869, 8.301, 5.488], [2.313, 8.353, 10.983], [10.222, 1.77, 7.795], [7.59, 1.986, 11.36], [5.575, 0.134, 13.538], [8.369, 3.94, 14.208], [7.6, 8.695, 7.774], [9.111, 0.408, 9.859], [2.43, 9.941, 7.399], [7.988, 3.525, 11.13], [10.665, 2.511, 18.866], [6.837, -0.036, 19.673], [3.952, 4.687, 15.986], [6.89, 8.799, 23.304], [5.212, 6.379, 19.162], [3.819, 8.166, 16.271], [3.392, 8.802, 23.306], [1.568, 8.58, 17.943], [9.217, 6.003, 17.422], [8.726, 1.631, 19.172], [8.496, 3.465, 17.91], [5.137, 6.396, 21.301], [6.847, 2.527, 19.563], [6.928, 5.173, 19.688], [5.135, 2.399, 22.878], [10.388, 6.36, 23.262], [1.638, 9.121, 21.492], [3.388, 3.547, 23.315], [1.509, 3.635, 16.652], [6.886, 1.106, 23.248], [3.41, 1.966, 15.098], [3.389, 10.236, 21.772], [1.631, 1.151, 21.292], [6.89, 10.237, 21.775], [5.134, 1.146, 21.292], [8.769, 8.651, 16.831], [10.39, 10.24, 21.778], [10.39, 8.804, 23.31], [1.308, 6.002, 17.605], [5.14, 9.119, 21.486], [8.639, 1.15, 21.296], [5.14, 7.653, 22.882], [1.559, 1.092, 19.166], [7.078, 9.596, 17.824], [1.636, 2.398, 22.882], [4.909, 8.689, 14.72], [6.883, 3.547, 23.305], [10.469, 7.663, 17.081], [8.595, 6.587, 19.242], [1.881, 6.897, 19.283], [8.641, 7.653, 22.883], [3.247, 2.38, 18.856], [6.887, 4.987, 21.781], [3.387, 4.988, 21.788], [10.386, 4.267, 17.868], [3.78, 7.825, 19.058], [1.639, 7.655, 22.887], [10.387, 1.108, 23.253], [8.224, 7.357, 14.277], [3.314, -0.054, 19.644], [6.892, 7.743, 18.864], [10.389, 4.99, 21.789], [8.642, 6.399, 21.3], [3.419, 9.357, 17.769], [10.354, 0.135, 19.666], [8.267, 0.631, 17.604], [8.639, 3.873, 21.495], [8.643, 9.122, 21.49], [3.42, 5.413, 19.601], [3.389, 6.36, 23.258], [5.407, 2.823, 17.574], [3.384, 1.105, 23.243], [1.638, 3.874, 21.5], [6.892, 6.357, 23.253], [3.461, 2.957, 16.88], [10.295, 5.095, 19.683], [5.134, 3.87, 21.49], [8.637, 2.401, 22.882], [10.386, 3.55, 23.314], [5.17, 1.413, 19.182], [2.226, 0.57, 17.133], [1.635, 6.401, 21.304], [6.573, 6.259, 13.017], [8.75, 2.387, 14.379], [4.772, 5.437, 12.612], [1.972, 5.428, 15.46], [10.257, 7.636, 19.246], [5.618, 5.283, 15.77], [2.1, 0.679, 15.355], [6.78, 3.844, 18.297], [8.821, 10.232, 14.509], [9.771, 6.558, 14.023], [8.124, 8.841, 15.165], [9.628, 4.88, 14.602], [5.173, -0.033, 17.703], [0.482, 7.142, 15.196], [4.053, 1.03, 13.709], [0.584, 1.059, 14.703], [5.986, 5.377, 17.5], [3.23, 10.089, 14.482], [6.95, 4.481, 14.845], [5.515, 6.753, 14.834]]}, "run_times": ["melt and quench of 2 cells with the learned potential PET-MAD, 64 runs (164 atoms): 2,126 to 6,002 s each on 4 vCPUs (AMD EPYC, Intel Xeon).", "r²SCAN relaxation, 128 runs (164 atoms): 113 to 1,000 s each on 16 vCPUs (AMD EPYC, Intel Xeon).", "HSE06 single point, 4 runs (164 atoms): 379 to 558 s each on 16 vCPUs (AMD EPYC)."]}